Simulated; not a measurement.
{"formula": "YBi(PO4)2", "space_group": "I-4m2", "property": "elastic stiffness", "method": {"name": "r²SCAN, from the stresses under strains of about 1% with the atoms relaxed, at 0 K", "program": "dft", "known_error": "In our tests of r²SCAN on semiconductors and insulators without moments, the bulk modulus was typically 6% from the measured one (167 crystals), and the shear modulus 4%, mostly too high (57)."}, "notes": ["The constants are the independent ones, in Voigt's notation, with x along a and y in the plane of a and b.", "The first three moduli are a polycrystal's, as Hill's means of Reuss's and Voigt's bounds, and they give the sound speeds and the Debye temperature. The hydrostatic bulk modulus is a single crystal's, in the limit of zero pressure. The minimum conductivity is Cahill's estimate of what vibrations alone would carry in the same solid fully disordered, at high temperature, and isn't the crystal's.", "An elastically stable crystal can still have unstable vibrations.", "The values leave out spin–orbit coupling.", "The remaining notes are on the crystal's structure and ground state.", "With spin–orbit coupling a gap in r²SCAN is usually too narrow, so it needn't be nearer the real one than the gap without."], "caution": "Some of these results are doubtful; see the notes after them.", "structure": {"cell": {"a": 7.015, "c": 6.11}, "sites": [["Y", "2a", 0, 0, 0], ["Bi", "2c", 0, 0.5, 0.25], ["P", "2b", 0, 0, 0.5], ["P", "2d", 0, 0.5, 0.75], ["O", "8i", 0.1696, 0, 0.6606], ["O", "8i", 0.3247, 0, 0.0966]], "relaxed_in": "r²SCAN", "starting_structure": "a calculated one, made by putting other elements into a structure from the Materials Project or the Crystallography Open Database and relaxing it with the learned potential PET-OMat"}, "values": {"bulk_modulus_GPa": 138, "shear_modulus_GPa": 49.1, "young_modulus_GPa": 132, "poisson_ratio": 0.34, "elastically_stable": true, "elastic_constants_GPa": {"C11": 241, "C12": 35.0, "C13": 97.5, "C33": 357, "C44": 54.5, "C66": 10.9}, "density_g_per_cm3": 5.39, "hydrostatic_bulk_modulus_GPa": 133, "bulk_modulus_bounds_GPa": [133, 144], "shear_modulus_bounds_GPa": [33.5, 64.6], "universal_anisotropy_index": 4.7, "bulk_over_shear_modulus": 2.82, "young_moduli_along_x_y_z_GPa": [214, 214, 288], "linear_compressibilities_along_x_y_z_per_TPa": [3.26, 3.26, 1.02], "longitudinal_sound_speed_km_per_s": 6.15, "transverse_sound_speed_km_per_s": 3.02, "mean_sound_speed_km_per_s": 3.39, "debye_temperature_K": 434, "minimum_lattice_thermal_conductivity_W_per_m_K": 1.3}, "ground_state": {"method": "r²SCAN", "program": "dft", "energy_above_hull_meV_per_atom": 22, "magnetic_order": "none"}, "notes_on_the_results": {"notes": ["The crystal is so anisotropic that its polycrystal's shear modulus, and what follows from that, is only a rough guide.", "The remaining notes are on the crystal's structure and ground state.", "Without spin–orbit coupling, a wide gap in r²SCAN of an oxide of Bi is typically within about 10% of the measured edge of absorption."]}, "run_times": {"this_property": ["r²SCAN relaxation in a fixed cell for the elastic constants, 2 runs (12 atoms, 5×5×5 k-mesh, 6 steps): 15 to 18 s each on 16 vCPUs (AMD EPYC).", "r²SCAN relaxation in a fixed cell for the elastic constants, 3 runs (12 atoms, 5×5×5 k-mesh): from 10 s (1 step) to 23 s (4 steps) on 4 vCPUs (AMD EPYC), summing to 56 s.", "Together these used 13 vCPU-minutes."]}}